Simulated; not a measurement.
{"material": "GaN with Sc on 33.3% of the cation sites, with the dopants filling adjacent basal planes in turn, stress-free", "wanted": "its permittivity, stiffness and piezoelectric constants", "series": ["GaN with 16 Sc on cation sites, in a cell of 48 formula units, stress-free: the dopants' arrangement changes", "GaN with n Sc on cation sites, in a cell of 48 formula units, with the dopants filling adjacent basal planes in turn, stress-free: the number n changes"], "method": "Plane-wave PAW DFT in our DFT code, at 0 K, in a neutral periodic cell of 48 formula units, Ga32Sc16N48, with a smooth cutoff centred at 570 eV (510 in HSE06). Structures were searched with the learned potential PET-MAD, and relaxed on the forces of r²SCAN+rVV10. The cell's a and c are relaxed, and it keeps its hexagonal shape. Values in r²SCAN, PBEsol, LDA and HSE06 are each relaxed again in that functional, on its own lattice. Gaps are between the last filled and the first empty level on four k-points that include Γ, after a search for lower electronic states. Optical permittivities and Born charges are by perturbation theory, on k-points that our DFT code refines. The ions' harmonic response, the stiffness and the Berry phases are by finite differences on a shifted 2×2×2 k-mesh, and in HSE06 on those four points.", "definitions": "Permittivities are relative and at fixed strain, stiffnesses are at fixed field, and piezoelectric constants are the proper ones. All are those of one domain, with no part from moving walls, hopping defects or a change of phase. Axis 3 is c, from a cation to the anion that it bonds along c, and the tensors are averaged about it. d33f = e33/C33 and e31f = e31 − e33·C13/C33 are a clamped film's, kt² = e33²/(e33² + ε₀·ε33·C33), and the sound speed is the longitudinal one at open circuit. The effective polar frequency is that at which one vibration with all the Born charges' strength would give the ions' part of the permittivity. The shifts are means along axis 3, for a field or a strain along it, and linearity is tested only there. Coordinations are Hoppe's effective ones.", "known_errors": ["Mean errors of r²SCAN+rVV10 against measurements at room temperature, with marks that were set beforehand: undoped wurtzites' stiffness, 5% on 15 values (mark 10%); undoped wurtzites' piezoelectric constants, 17% on 6 values (mark 20%); undoped wurtzites' static permittivity, 8% on 5 values (mark 15%); d33 in wurtzite alloys other than AlScN, 57% on 4 values (mark 30%), which misses; their gain in d33, 37% on 6 changes with doping (mark 50%); wurtzites' optical permittivity, 12% on 11 values (mark 10%) and 37% on 5 changes with doping (mark 50%), which misses.", "For GaN alone, the sizes were off by these amounts: static permittivity +0 to +1% (2 values); stiffness −2 to +5% (5 values); optical permittivity +1% (1 value).", "Most alloys' measured values are films' or resonators', and laboratories differ by up to about half, so that error may not all be the method's. Strained films, GaN's piezoelectric constants and hosts other than AlN, GaN and ZnO weren't checked against measurements.", "Against denser k-meshes, in three alloys, the semilocal permittivities, stiffnesses and e33 moved by 0.2% at most, and the shears' e by under 2%.", "In 8 polar cells VASP, along our DFT code's patterns of shifts, differed on average by 12.6% in the ions' part of ε33, 1.2% in e33 and 0.3% in C33.", "In 12 nitride alloys, the standard deviation between two or three quasi-random arrangements was 0 to 8% in e33, 1 to 12% in d33f and 0 to 5% in ε33."], "phases": {"wurtzite": {"static_permittivity_33": {"r²SCAN+rVV10": 11.81, "r²SCAN": 11.89, "PBEsol": 12.62, "LDA": 12.25, "HSE06": 11.48}, "static_permittivity_11": {"r²SCAN+rVV10": 10.92, "r²SCAN": 11.01, "PBEsol": 11.54, "LDA": 11.2, "HSE06": 10.54}, "optical_permittivity_33": {"r²SCAN+rVV10": 5.82, "r²SCAN": 5.8, "PBEsol": 6.36, "LDA": 6.27, "HSE06": 5.42}, "optical_permittivity_11": {"r²SCAN+rVV10": 5.85, "r²SCAN": 5.83, "PBEsol": 6.35, "LDA": 6.26, "HSE06": 5.44}, "e33_C_per_m2": {"r²SCAN+rVV10": 0.99, "r²SCAN": 0.92, "PBEsol": 0.98, "LDA": 1.03, "HSE06": 0.97}, "e31_C_per_m2": {"r²SCAN+rVV10": -0.38, "r²SCAN": -0.34, "PBEsol": -0.37, "LDA": -0.4, "HSE06": -0.36}, "e15_C_per_m2": {"r²SCAN+rVV10": -0.38, "r²SCAN": -0.35, "PBEsol": -0.36, "LDA": -0.39, "HSE06": -0.35}, "d33_pm_per_V": {"r²SCAN+rVV10": 5.3, "r²SCAN": 4.9, "PBEsol": 5.6, "LDA": 5.6, "HSE06": 5.1}, "d31_pm_per_V": {"r²SCAN+rVV10": -2.4, "r²SCAN": -2.2, "PBEsol": -2.5, "LDA": -2.5, "HSE06": -2.2}, "d15_pm_per_V": {"r²SCAN+rVV10": -6.4, "r²SCAN": -5.8, "PBEsol": -6.5, "LDA": -6.9, "HSE06": -5.4}, "d33f_pm_per_V": {"r²SCAN+rVV10": 3.42, "r²SCAN": 3.2, "PBEsol": 3.56, "LDA": 3.54, "HSE06": 3.34}, "e31f_C_per_m2": {"r²SCAN+rVV10": -0.77, "r²SCAN": -0.7, "PBEsol": -0.76, "LDA": -0.83, "HSE06": -0.74}, "thickness_coupling_kt2_percent": {"r²SCAN+rVV10": 3.1, "r²SCAN": 2.7, "PBEsol": 3.0, "LDA": 3.3, "HSE06": 3.1}, "C33_GPa": {"r²SCAN+rVV10": 290, "r²SCAN": 288, "PBEsol": 274, "LDA": 291, "HSE06": 291}, "C11_GPa": {"r²SCAN+rVV10": 293, "r²SCAN": 291, "PBEsol": 280, "LDA": 296, "HSE06": 298}, "C12_GPa": {"r²SCAN+rVV10": 124, "r²SCAN": 121, "PBEsol": 119, "LDA": 128, "HSE06": 123}, "C13_GPa": {"r²SCAN+rVV10": 115, "r²SCAN": 112, "PBEsol": 111, "LDA": 120, "HSE06": 113}, "C44_GPa": {"r²SCAN+rVV10": 58, "r²SCAN": 60, "PBEsol": 55, "LDA": 56, "HSE06": 64}, "sound_speed_along_c_km_per_s": {"r²SCAN+rVV10": 7.66, "r²SCAN": 7.65, "PBEsol": 7.45, "LDA": 7.58, "HSE06": 7.69}, "gap_eV": {"r²SCAN+rVV10": 2.81, "r²SCAN": 2.8, "PBEsol": 2.36, "LDA": 2.57, "HSE06": 3.58}, "lattice_constants_A": {"r²SCAN+rVV10": [3.279, 5.28], "r²SCAN": [3.286, 5.292], "PBEsol": [3.279, 5.279], "LDA": [3.248, 5.235], "HSE06": [3.287, 5.28]}, "what_explains_them_in_r²SCAN+rVV10": {"c_over_a": 1.61, "mean_u": 0.3803, "least_and_most_buckling_of_a_column_A": [0.59, 0.69], "volume_per_cation_site_A3": 24.58, "density_g_per_cm3": 5.098, "by_element": {"Sc": {"coordination": 4.0, "bond_A": 2.052, "bader_charge_e": 1.86, "born_charge_11_33_e": [3.14, 3.09], "shift_against_N_pm_per_MV_per_cm": 0.29, "shift_against_N_pm_per_percent_of_strain": 1.12}, "Ga": {"coordination": 4.0, "bond_A": 1.971, "bader_charge_e": 1.65, "born_charge_11_33_e": [2.71, 2.84], "shift_against_N_pm_per_MV_per_cm": 0.27, "shift_against_N_pm_per_percent_of_strain": 0.96}, "N": {"coordination": 3.9, "bond_A": 1.995, "bader_charge_e": -1.72, "born_charge_11_33_e": [-2.85, -2.92]}}, "effective_polar_frequency_11_33_per_cm": [536, 504], "ions'_part_of_the_permittivity_33": {"linear": 5.98, "between fields of ±1 MV/cm": 5.98}, "with_the_ions_clamped": {"e33_C_per_m2": -0.94, "C33_GPa": 368}, "ions'_part_of_e33_C_per_m2": {"linear": 1.93, "between strains of ±0.5%": 1.93}}}}, "changes": {"from": "GaN with Sc on 33.3% of the cation sites, stress-free", "the wurtzite phase's static permittivity along c": {"r²SCAN+rVV10": -1.34, "r²SCAN": -1.3, "PBEsol": -1.27, "LDA": -1.28, "HSE06": -1.24, "methods_agree_on_the_sign": "yes"}, "the wurtzite phase's e33, in C/m²": {"r²SCAN+rVV10": -0.76, "r²SCAN": -0.72, "PBEsol": -0.73, "LDA": -0.79, "HSE06": -0.69, "methods_agree_on_the_sign": "yes"}, "the wurtzite phase's d33 with its plane clamped, in pm/V": {"r²SCAN+rVV10": -4.06, "r²SCAN": -3.74, "PBEsol": -4.13, "LDA": -4.33, "HSE06": -3.58, "methods_agree_on_the_sign": "yes"}, "the wurtzite phase's thickness coupling kt², in %": {"r²SCAN+rVV10": -7.0, "r²SCAN": -6.2, "PBEsol": -6.6, "LDA": -7.4, "HSE06": -6.2, "methods_agree_on_the_sign": "yes"}, "the wurtzite phase's C33, in GPa": {"r²SCAN+rVV10": 56, "r²SCAN": 52, "PBEsol": 52, "LDA": 59, "HSE06": 52, "methods_agree_on_the_sign": "yes"}}, "r²SCAN+rVV10_structure_of_the_wurtzite_phase": {"cell_A": [[9.838, 0.0, 0.0], [0.0, 11.359, 0.0], [0.0, 0.0, 10.56]], "fractional_positions": {"Sc": "0.0000 0.9996 0.9998; 0.1665 0.2469 0.9940; 0.1678 0.4140 0.2556; 0.0000 0.5025 0.9916; 0.1651 0.7522 0.9954; 0.3334 0.0003 0.9992; 0.5000 0.2488 0.9994; 0.3350 0.4987 0.9916; 0.5000 0.7529 0.9907; 0.3334 0.6691 0.2556; 0.6666 0.0003 0.9992; 0.8335 0.2469 0.9940; 0.8322 0.4140 0.2556; 0.6650 0.4987 0.9916; 0.8349 0.7522 0.9954; 0.6666 0.6691 0.2556", "Ga": "0.0000 0.1618 0.2581; 0.0000 0.9999 0.5011; 0.1665 0.2489 0.5039; 0.0000 0.1651 0.7439; 0.1665 0.4158 0.7445; 0.0000 0.6725 0.2564; 0.1655 0.9188 0.2588; 0.0000 0.5010 0.5054; 0.1662 0.7510 0.5033; 0.0000 0.6683 0.7438; 0.1667 0.9180 0.7441; 0.3328 0.1636 0.2586; 0.5000 0.4119 0.2565; 0.3331 0.0001 0.5011; 0.5000 0.2493 0.5002; 0.3342 0.1661 0.7441; 0.5000 0.4145 0.7438; 0.5000 0.9206 0.2584; 0.3341 0.4997 0.5057; 0.5000 0.7513 0.5068; 0.3325 0.6673 0.7445; 0.5000 0.9190 0.7441; 0.6672 0.1636 0.2586; 0.6669 0.0001 0.5011; 0.8335 0.2489 0.5039; 0.6658 0.1661 0.7441; 0.8335 0.4158 0.7445; 0.8345 0.9188 0.2588; 0.6659 0.4997 0.5057; 0.8338 0.7510 0.5033; 0.6675 0.6673 0.7445; 0.8333 0.9180 0.7441", "N": "0.0000 0.9992 0.2021; 0.1656 0.2392 0.1950; 0.0000 0.1667 0.4453; 0.1667 0.4167 0.4533; 0.0000 0.9996 0.6865; 0.1667 0.2489 0.6895; 0.0000 0.1637 0.9264; 0.1662 0.4148 0.9293; 0.0000 0.5093 0.1917; 0.1602 0.7568 0.1961; 0.0000 0.6672 0.4447; 0.1667 0.9169 0.4452; 0.0000 0.5009 0.6912; 0.1664 0.7511 0.6887; 0.0000 0.6694 0.9256; 0.1668 0.9190 0.9275; 0.3332 0.0000 0.2019; 0.5000 0.2457 0.2024; 0.3327 0.1667 0.4451; 0.5000 0.4166 0.4446; 0.3332 0.0003 0.6867; 0.5000 0.2491 0.6858; 0.3351 0.1656 0.9274; 0.5000 0.4128 0.9256; 0.3412 0.4955 0.1911; 0.5000 0.7613 0.1899; 0.3339 0.6669 0.4534; 0.5000 0.9167 0.4455; 0.3339 0.4997 0.6913; 0.5000 0.7513 0.6923; 0.3317 0.6675 0.9292; 0.5000 0.9206 0.9268; 0.6668 0.0000 0.2019; 0.8344 0.2392 0.1950; 0.6673 0.1667 0.4451; 0.8333 0.4167 0.4533; 0.6668 0.0003 0.6867; 0.8333 0.2489 0.6895; 0.6649 0.1656 0.9274; 0.8338 0.4148 0.9293; 0.6588 0.4955 0.1911; 0.8398 0.7568 0.1961; 0.6661 0.6669 0.4534; 0.8333 0.9169 0.4452; 0.6661 0.4997 0.6913; 0.8336 0.7511 0.6887; 0.6683 0.6675 0.9292; 0.8332 0.9190 0.9275"}}, "run_times": ["one phase's search with PET-MAD, and its r²SCAN+rVV10 relaxations in our DFT code, 2 runs (96 atoms): 119 to 120 s each on 8 vCPUs (AMD EPYC).", "r²SCAN+rVV10 relaxations and responses to fields and strains, for 1 phase, in our DFT code (96 atoms): 134 s on one H200.", "the phases relaxed again in r²SCAN, in our DFT code, with steps from PET-MAD (96 atoms): 52 s on 8 vCPUs (AMD EPYC).", "r²SCAN relaxations and responses to fields and strains, for 1 phase, in our DFT code (96 atoms): 79 s on one H200.", "the phases relaxed again in PBEsol, in our DFT code, with steps from PET-MAD (96 atoms): 32 s on 8 vCPUs (AMD EPYC).", "PBEsol relaxations and responses to fields and strains, for 1 phase, in our DFT code (96 atoms): 73 s on one H200.", "the phases relaxed again in LDA, in our DFT code, with steps from PET-MAD (96 atoms): 64 s on 8 vCPUs (AMD EPYC).", "LDA relaxations and responses to fields and strains, for 1 phase, in our DFT code (96 atoms): 62 s on one H200.", "HSE06 relaxations and responses to fields and strains, for 1 phase, in our DFT code (96 atoms): 186 s on one H200."]}